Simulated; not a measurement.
{"series": "β-Hydride elimination from OMe in M(OMe)2, in the gas", "what_changes": "the central atom, M", "about": "These values are gathered from the members' own records, and the series may have further members that aren't given here. A pair of members is compared in the methods that have both. The methods disagree on it if two put it in opposite orders, each by more than any stated margin, and it's otherwise too close to tell if one is within that margin. Signs are counted likewise. A percentage is null where the mean size is within the margin. Agreement between methods doesn't show that they're right.", "quantities": [{"quantity": "the reaction's enthalpy at 298 K, in kJ/mol", "methods_and_checks": ["Single points, in Gaussian bases, on PBE0-D3(BJ) structures, with shared vibrational and spin–orbit terms. CCSD(T) is in a triple-zeta basis, with MP2's correction to quadruple zeta. A member may never have been made. The check that follows covers only the members that are marked as within it. On 16 measured enthalpies of reductive elimination (of H2, CH4, SiH4 or a halogen, mostly from groups 13 and 14), ωB97M-V is off by a mean of 11 kJ/mol (3.7%), and passes the marks that were set beforehand."], "members": [{"member": "Be(OMe)2", "ωB97M-V": 216.2, "PBE0-D3(BJ)": 227.7, "r²SCAN-D4": 225.8, "ωB97M(2)": 212.4, "CCSD(T)": 219.2}, {"member": "Mg(OMe)2", "ωB97M-V": 186.4, "PBE0-D3(BJ)": 196.5, "r²SCAN-D4": 198.7, "ωB97M(2)": 185.0, "CCSD(T)": 194.2}, {"member": "Ca(OMe)2", "ωB97M-V": 241.4, "PBE0-D3(BJ)": 256.0, "r²SCAN-D4": 258.9, "ωB97M(2)": 244.9, "CCSD(T)": 246.1}, {"member": "Sr(OMe)2", "ωB97M-V": 240.0, "PBE0-D3(BJ)": 252.7, "r²SCAN-D4": 254.3, "ωB97M(2)": 244.4, "CCSD(T)": 245.8}, {"member": "Ba(OMe)2", "ωB97M-V": 248.9, "PBE0-D3(BJ)": 259.5, "r²SCAN-D4": 259.9, "ωB97M(2)": 252.0, "CCSD(T)": 248.3}, {"member": "Zn(OMe)2", "ωB97M-V": 94.1, "PBE0-D3(BJ)": 106.3, "r²SCAN-D4": 104.6, "ωB97M(2)": 98.2, "CCSD(T)": 101.2}, {"member": "Cd(OMe)2", "ωB97M-V": 62.0, "PBE0-D3(BJ)": 73.1, "r²SCAN-D4": 74.0, "ωB97M(2)": 64.8, "CCSD(T)": 63.4}, {"member": "Ge(OMe)2", "ωB97M-V": 191.2, "PBE0-D3(BJ)": 198.5, "r²SCAN-D4": 202.2, "ωB97M(2)": 193.8, "CCSD(T)": 189.0}, {"member": "Sn(OMe)2", "ωB97M-V": 171.8, "PBE0-D3(BJ)": 179.7, "r²SCAN-D4": 184.6, "ωB97M(2)": 175.7, "CCSD(T)": 171.4}, {"member": "Pb(OMe)2", "ωB97M-V": 143.2, "PBE0-D3(BJ)": 152.9, "r²SCAN-D4": 158.0, "ωB97M(2)": 149.8, "CCSD(T)": 145.0}, {"member": "S(OMe)2", "note": "In ωB97M-V, the saddle is a mixture of spins (⟨S²⟩ is 0.32, against 0.00 for a pure singlet), and its energy isn't corrected for that.", "ωB97M-V": 41.5, "PBE0-D3(BJ)": 49.2, "r²SCAN-D4": 49.1, "ωB97M(2)": 40.1, "CCSD(T)": 35.0}, {"member": "Se(OMe)2", "ωB97M-V": 40.8, "PBE0-D3(BJ)": 48.8, "r²SCAN-D4": 49.9, "ωB97M(2)": 43.2, "CCSD(T)": 35.2}, {"member": "Te(OMe)2", "ωB97M-V": 68.5, "PBE0-D3(BJ)": 75.2, "r²SCAN-D4": 77.3, "ωB97M(2)": 71.0, "CCSD(T)": 64.7}], "agreement": {"margin": 4.0, "all methods": {"on_each_member's_sign": {"agree": 13, "disagree": 0}, "on_each_pair's_order": {"agree": 72, "disagree": 1, "too_close_to_tell": 5}}, "PBE0-D3(BJ) against ωB97M-V": {"on_each_member's_sign": {"agree": 13, "disagree": 0}, "on_each_pair's_order": {"agree": 73, "disagree": 0, "too_close_to_tell": 5}, "mean_difference": 10.0, "mean_absolute_difference_as_percent_of_the_mean_size": 6.7, "mean_absolute_difference_in_changes_between_members_as_percent_of_their_mean_size": 3.0}, "r²SCAN-D4 against ωB97M-V": {"on_each_member's_sign": {"agree": 13, "disagree": 0}, "on_each_pair's_order": {"agree": 73, "disagree": 0, "too_close_to_tell": 5}, "mean_difference": 11.6, "mean_absolute_difference_as_percent_of_the_mean_size": 7.8, "mean_absolute_difference_in_changes_between_members_as_percent_of_their_mean_size": 3.4}, "ωB97M(2) against ωB97M-V": {"on_each_member's_sign": {"agree": 13, "disagree": 0}, "on_each_pair's_order": {"agree": 76, "disagree": 0, "too_close_to_tell": 2}, "mean_difference": 2.25, "mean_absolute_difference_as_percent_of_the_mean_size": 2.2, "mean_absolute_difference_in_changes_between_members_as_percent_of_their_mean_size": 3.3}, "CCSD(T) against ωB97M-V": {"on_each_member's_sign": {"agree": 13, "disagree": 0}, "on_each_pair's_order": {"agree": 72, "disagree": 1, "too_close_to_tell": 5}, "mean_difference": 0.962, "mean_absolute_difference_as_percent_of_the_mean_size": 2.6, "mean_absolute_difference_in_changes_between_members_as_percent_of_their_mean_size": 6.0}}}, {"quantity": "the saddle point's enthalpy over the separate reactants at 298 K, in kJ/mol", "methods_and_checks": ["Single points, in Gaussian bases, on PBE0-D3(BJ) structures, with shared vibrational and spin–orbit terms. CCSD(T) is in a triple-zeta basis, with MP2's correction to quadruple zeta. A member may never have been made. The check that follows covers only the members that are marked as within it. A check on 9 measured activation energies (of β-hydride elimination from alkyls of B, Al and Ga, and of the decay of SiH4, Si2H6 and GeH4) missed its marks, as only 5 gave a saddle in PBE0. With ωB97M-V added for such saddles, 9 of the same cases give one, and ωB97M-V is off by a mean of 10 kJ/mol (6.3%), and most on Si2H6, whose saddle lies under its products. Its changes between like molecules are 83% off, and too few are clear for a verdict."], "members": [{"member": "Be(OMe)2", "ωB97M-V": 218.3, "PBE0-D3(BJ)": 222.4, "r²SCAN-D4": 215.2, "ωB97M(2)": 217.3, "CCSD(T)": 223.5}, {"member": "Mg(OMe)2", "note": "In enthalpy the saddle lies below the separate products, so parting those takes more than this barrier.", "ωB97M-V": 159.6, "PBE0-D3(BJ)": 165.3, "r²SCAN-D4": 161.0, "ωB97M(2)": 160.1, "CCSD(T)": 166.1}, {"member": "Zn(OMe)2", "ωB97M-V": 155.1, "PBE0-D3(BJ)": 152.4, "r²SCAN-D4": 142.9, "ωB97M(2)": 158.9, "CCSD(T)": 154.4}, {"member": "Cd(OMe)2", "ωB97M-V": 144.3, "PBE0-D3(BJ)": 142.7, "r²SCAN-D4": 136.6, "ωB97M(2)": 148.9, "CCSD(T)": 149.2}, {"member": "Ge(OMe)2", "note": "In enthalpy the saddle lies below the separate products, so parting those takes more than this barrier.", "ωB97M-V": 168.7, "PBE0-D3(BJ)": 170.7, "r²SCAN-D4": 167.6, "ωB97M(2)": 172.4, "CCSD(T)": 169.9}, {"member": "Sn(OMe)2", "note": "In enthalpy the saddle lies below the separate products, so parting those takes more than this barrier.", "ωB97M-V": 142.7, "PBE0-D3(BJ)": 148.6, "r²SCAN-D4": 148.1, "ωB97M(2)": 148.7, "CCSD(T)": 145.6}, {"member": "Pb(OMe)2", "note": "PBE0-D3(BJ) gave no saddle here that could be followed down to both sides, so for this barrier the structures and vibrations of the saddle and the reactants are ωB97M-V's. In enthalpy the saddle lies below the separate products, so parting those takes more than this barrier.", "ωB97M-V": 122.7, "PBE0-D3(BJ)": 121.9, "r²SCAN-D4": 119.2, "ωB97M(2)": 130.6, "CCSD(T)": 126.9}, {"member": "S(OMe)2", "note": "In ωB97M-V, the saddle is a mixture of spins (⟨S²⟩ is 0.32, against 0.00 for a pure singlet), and its energy isn't corrected for that.", "ωB97M-V": 345.7, "PBE0-D3(BJ)": 314.9, "r²SCAN-D4": 294.0, "ωB97M(2)": 343.6, "CCSD(T)": 324.0}, {"member": "Se(OMe)2", "ωB97M-V": 203.8, "PBE0-D3(BJ)": 178.7, "r²SCAN-D4": 162.5, "ωB97M(2)": 199.7, "CCSD(T)": 193.5}, {"member": "Te(OMe)2", "ωB97M-V": 194.2, "PBE0-D3(BJ)": 170.2, "r²SCAN-D4": 157.8, "ωB97M(2)": 191.0, "CCSD(T)": 185.5}], "agreement": {"margin": 4.0, "all methods": {"on_each_member's_sign": {"agree": 10, "disagree": 0}, "on_each_pair's_order": {"agree": 37, "disagree": 3, "too_close_to_tell": 5}}, "PBE0-D3(BJ) against ωB97M-V": {"on_each_member's_sign": {"agree": 10, "disagree": 0}, "on_each_pair's_order": {"agree": 42, "disagree": 0, "too_close_to_tell": 3}, "mean_difference": -6.73, "mean_absolute_difference_as_percent_of_the_mean_size": 5.5, "mean_absolute_difference_in_changes_between_members_as_percent_of_their_mean_size": 23.7}, "r²SCAN-D4 against ωB97M-V": {"on_each_member's_sign": {"agree": 10, "disagree": 0}, "on_each_pair's_order": {"agree": 39, "disagree": 3, "too_close_to_tell": 3}, "mean_difference": -15.0, "mean_absolute_difference_as_percent_of_the_mean_size": 8.8, "mean_absolute_difference_in_changes_between_members_as_percent_of_their_mean_size": 34.5}, "ωB97M(2) against ωB97M-V": {"on_each_member's_sign": {"agree": 10, "disagree": 0}, "on_each_pair's_order": {"agree": 43, "disagree": 0, "too_close_to_tell": 2}, "mean_difference": 1.61, "mean_absolute_difference_as_percent_of_the_mean_size": 2.0, "mean_absolute_difference_in_changes_between_members_as_percent_of_their_mean_size": 7.6}, "CCSD(T) against ωB97M-V": {"on_each_member's_sign": {"agree": 10, "disagree": 0}, "on_each_pair's_order": {"agree": 43, "disagree": 0, "too_close_to_tell": 2}, "mean_difference": -1.65, "mean_absolute_difference_as_percent_of_the_mean_size": 3.6, "mean_absolute_difference_in_changes_between_members_as_percent_of_their_mean_size": 15.1}}}]}